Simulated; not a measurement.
{"formula": "Ba2Bi2O7", "space_group": "Imma", "property": "point defect", "of": {"defect": "Bi on Ba's site", "site": ["Ba", "4a", 0, 0, 0]}, "method": {"name": "DD-RSH-CAM supercell at one k-point, with the atoms held where r²SCAN left them after a search in PBEsol, and corrected for its size", "program": "VASP 6.6.1, with our DFT code for the band gap and the permittivities, and pydefect 0.10.1 for the correction"}, "notes": ["Charges from +3 to +1 were calculated, in a supercell of 88 atoms whose images lie 11.4 Å apart. There, at one mean-value k-point, away from Γ, VASP relaxed eleven defect structures with PBEsol, and then, with r²SCAN, the best at each charge that the defect held. A relaxation stops, often at its first step in the second functional, once it is predicted to gain under 4 meV more in the first or 8 meV in the second, and that gain is counted. One that runs out of steps may have up to 50 meV left. The size correction (after Kumagai and Oba) uses a static permittivity of 16.5 to 19.4 by axis. Of two sites it is on the one that is lowest at a charge of +3, by 0.01 eV in PBEsol. Its other charges were started only there, and on another site its levels may differ.", "Only the nearest neighbours are listed, so longer bonds may be left out."], "caution": "Some of these results are doubtful; see the notes after them.", "structure": {"cell": {"a": 8.011, "b": 11.038, "c": 8.175}, "sites": [["Ba", "4a", 0, 0, 0], ["Ba", "4c", 0.25, 0.25, 0.25], ["Bi", "4b", 0, 0, 0.5], ["Bi", "4d", 0.25, 0.25, 0.75], ["O", "4e", 0, 0.25, 0.8512], ["O", "8h", 0, 0.0915, 0.2851], ["O", "16j", 0.204, 0.1192, 0.5673]], "relaxed_in": "r²SCAN", "starting_structure": "a guess, made by putting other elements into another crystal's structure, and relaxing or resizing it with learned potentials"}, "values": {"host_band_gap_eV": 2.31, "stable_charges": [1, 0], "further_charges_may_be_stable": true, "transition_levels": [{"charges": "+1/0", "above_valence_band_eV": 2.29, "below_conduction_band_eV": 0.01, "kind": "shallow donor"}]}, "ground_state": {"method": "r²SCAN", "program": "our DFT code", "energy_above_hull_meV_per_atom": 0, "magnetic_order": "none"}, "notes_on_the_results": {"notes": ["VASP then ran DD-RSH-CAM on one of the defect's structures and on the perfect cell, with the atoms held. Those are the states that were stable in r²SCAN or might become so, and the hybrid hasn't tested any other charge. The valence-band top is the perfect cell's highest level, moved by r²SCAN's step from its k-point to the true top, and the gap of 2.3 eV is DD-RSH-CAM's by our DFT code. These values leave out spin–orbit coupling, which widens the ground state's gap by 0.03 eV. DD-RSH-CAM's share of exact exchange falls from 100% at short range to 19% at long range, which is the inverse of the crystal's electronic permittivity, and is half way between at 0.4 Å.", "As the Fermi level rises through the gap, the defect's charge goes from +1 to 0. (+1/0) is shallow: no supercell had that charge, and a hydrogen-like model with a calculated band mass of 0.32 free-electron masses binds it by roughly 0.013 eV. No negative state was found to be stable in the gap.", "Counting from the valence-band top, the study from r²SCAN's energies, in HSE06's gap of 1.4 eV, has (+1/0) shallow, about 0.013 eV from the conduction-band bottom by a hydrogen-like model.", "At a charge of +1, it has 7 O at 2.22 to 2.80 Å, where Ba had 8 O at 2.54 to 3.02 Å (of which 1 O is now 3.55 Å away), and lies 0.4 Å off the site.", "No run was made at a charge of 0, so a deeper state there isn't ruled out. No run was made at a negative charge, since the search stops where PBEsol shows no level of the defect's own for more electrons, so such a state isn't ruled out.", "A shallow level's depth isn't the hybrid's own, since the model takes its mass and permittivity from the study in r²SCAN. In our tests on nine oxides of Zn, Cd or main-group metals, DD-RSH-CAM's gap was always wider than the measured one, by 0.7 eV on average. So this gap may be too wide, and levels may lie nearer one edge or both than is given.", "The remaining notes are on the crystal's structure and ground state.", "At its size, the gap in r²SCAN is typically 20 to 40% too narrow, by our tests, and can be under half the real one."], "on_the_method": {"known_error": "This sort of defect wasn't checked systematically, but donors' levels deeper than 0.1 eV were 0.4 eV from measured ones on average, and anion vacancies' 0.2 eV."}}, "run_times": {"this_property": ["Our DFT code, r²SCAN DFPT permittivity and Born charges with their ground state (22 atoms, 4×4×4 k-mesh, further k-points of its own for the field's response): 86 s on 16 vCPUs (AMD EPYC).", "Our DFT code, RPA@r²SCAN dielectric matrix at one q-point with its ground state (22 atoms, 1 k-point, 1,508 empty bands, 150 eV screening cutoff): 50 s on 16 vCPUs (Intel Xeon).", "Our DFT code, DD-RSH-CAM single point (22 atoms, 48 k-points): 48 min on 16 vCPUs (Intel Xeon).", "Our DFT code, DD-RSH-CAM's screened stand-in single point with band energies (22 atoms, 48 k-points, bands at 3 k-points): 45 min on 16 vCPUs (Intel Xeon).", "Our DFT code, r²SCAN single point (22 atoms, 3×3×3 k-mesh): 15 s on 4 vCPUs (AMD EPYC).", "Our DFT code, HSE06 single point with band energies (22 atoms, 48 k-points, bands at 3 k-points): 19 min on 16 vCPUs (AMD EPYC).", "Our DFT code, r²SCAN single point with band energies (22 atoms, 4×4×4 k-mesh, bands at 4 k-points): 18 s on 4 vCPUs (AMD EPYC).", "Our DFT code, r²SCAN DFPT Γ-point phonons, permittivity and Born charges with their ground state (22 atoms, 4×4×4 k-mesh, further k-points of its own for the field's response): 2.5 min on 16 vCPUs (AMD EPYC).", "pydefect, finite-size charge corrections, 15 runs: 2 to 4 s each on 4 vCPUs, summing to 39 s.", "Its runs, timed or not, include those on the perfect crystal, and the semilocal search for the defect's structures."]}}